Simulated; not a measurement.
{"formula": "Ta6Co16Si7", "space_group": "Fm-3m", "property": "surface energy and work function", "of": {"face": "(1 1 1)", "terminations": ["3 Si, with Co at 0.93 Å beneath it as cut", "Co, with 3 Co at 0.16 Å beneath it as cut"]}, "method": {"name": "r²SCAN on a slab", "program": "dft", "known_error": "In our r²SCAN tests on four faces of Fe and Ni, work functions were 0.25 to 1.0 eV too low, and Fe's mean surface energy matched measurement; other magnets' are untested."}, "notes": ["The slab was started in the crystal's magnetic order, and no other was tried at the face.", "The surface stress is rough: in our test on one face of a metal, it went from 0.8 to 1.9 N/m with the mesh and the thickness.", "The moments are sizes, for each element's outermost atoms, however deep those lie. Each is within a sphere whose radius is about 0.4 of its atom's shortest bond, so a change in that bond at the face changes the value by that alone.", "The slab's two sides differ, so its energy and stress are their means, and any pair of numbers is in the order of the terminations.", "The slab is bare and stoichiometric. A learned potential (PET-OMat) chose its cut and starting positions, from which r²SCAN relaxed it, with its middle held. A reconstruction may have been missed, and no other thickness was tried.", "The values leave out spin–orbit coupling.", "The remaining notes are on the crystal's structure and ground state.", "r²SCAN can give a metal moments that are too large, or that the real one lacks, and can choose the wrong order."], "caution": "The crystal's structure or ground state is in some doubt; see the notes after the results.", "structure": {"cell": {"a": 11.122}, "sites": [["Ta", "24e", 0.2968, 0, 0], ["Co", "32f", 0.1183, 0.1183, 0.1183], ["Co", "32f", 0.3295, 0.3295, 0.3295], ["Si", "4a", 0, 0, 0], ["Si", "24d", 0, 0.25, 0.25]], "relaxed_in": "r²SCAN", "starting_structure": "a calculated one from the Materials Project", "slab": {"atoms": 58, "thickness_A": 12.8, "surface_cell": {"a": 7.86, "b": 7.86, "gamma": 120.0}}}, "values": {"mean_surface_energy_J_per_m2": 2.77, "work_function_eV": [4.77, 4.51], "mean_tensile_surface_stress_averaged_over_directions_N_per_m": 2.3, "outer_atoms_move_out_from_slab_middle_A": [{"Si": -0.17}, {"Co": 0.11}], "moment_within_spheres_of_topmost_atoms_μB": [{"Co": 0.08}, {"Co": 1.62}], "their_moment_within_spheres_in_the_crystal_μB": [{"Co": 0.87}, {"Co": 0.87}]}, "ground_state": {"method": "r²SCAN", "program": "dft", "energy_above_hull_meV_per_atom": 0, "magnetic_order": "antiferromagnetic", "kind_of_order_is_decided_in_this_method": false}, "notes_on_the_results": {"notes": ["The cut breaks 22.4 Co–Si (2.27 to 2.45 Å), 11.2 Co–Co (2.49 Å), 11.2 Ta–Co (2.71 Å), 11.2 Ta–Si (2.83 Å) and 11.2 Ta–Ta (3.20 Å) bonds per nm², for the two new faces together.", "Another cut of this face gives 2.85 J/m², as the mean of its two sides.", "The remaining notes are on the crystal's structure and ground state.", "The magnetic order is undecided, since the lowest states are too close to rank with confidence."]}, "run_times": {"this_property": ["The learned potential PET-OMat, first guess at the structure, which DFT may not use (29 atoms): 8 s on 4 vCPUs (AMD EPYC).", "The learned potential PET-OMat, screening and relaxations of candidate slabs, 3 runs (at most 96 atoms): from 52 s (1 face) to 75 s (3 faces) on 16 vCPUs (AMD EPYC), summing to 3.0 min.", "r²SCAN relaxation in a fixed cell (87 atoms, 20 k-points, spin-polarised, cell with vacuum, 6 steps): 26 s on one H100 GPU.", "r²SCAN relaxation in a fixed cell, 4 runs (58 atoms, 25 k-points, spin-polarised, cell with vacuum): from 4.8 min (7 steps) to 6.8 min (6 steps) on 16 vCPUs (Intel Xeon), summing to 23 min.", "r²SCAN single point (87 atoms, 35 k-points, spin-polarised, cell with vacuum): 14 s on one H100 GPU.", "r²SCAN single point, 6 runs (spin-polarised): from 2.5 min (58 atoms, 49 k-points, cell with vacuum) to 6.8 min (29 atoms, 588 k-points) on 16 vCPUs, summing to 27 min.", "r²SCAN single point (58 atoms, 49 k-points, spin-polarised, cell with vacuum): 7.6 min on 4 vCPUs (Intel Xeon 6975P-C).", "Together these used 15 vCPU-hours and 40 s of an H100.", "These runs were for 5 cuts of its faces together."]}}